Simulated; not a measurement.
{"series": "HfO2 with n Y on cation sites, n Gd on cation sites and n anion vacancies, in a cell of 32 formula units, stress-free", "what_changes": "the number n", "about": "These values are gathered from the members' own records, and the series may have further members that aren't given here. A pair of members is compared in the methods that have both. The methods disagree on it if two put it in opposite orders, each by more than any stated margin, and it's otherwise too close to tell if one is within that margin. Signs are counted likewise. A percentage is null where the mean size is within the margin. Agreement between methods doesn't show that they're right.", "quantities": [{"quantity": "the monoclinic (P2₁/c) phase's energy over the polar phase's, in meV per formula unit", "methods_and_checks": ["DFT, from structures that the learned potential PET-MAD proposed. Each semilocal functional has its own relaxations, and any other method is a single point on those of r²SCAN+rVV10. The nearest checks against measurements follow, for r²SCAN+rVV10. The tetragonal phase's energy over the monoclinic's at 0 K, against the heats of that change in hot HfO2 and ZrO2: 28% too high on 2 values (mark 30%); the change is 98% off. This missed our marks. Whether the dopants with which one lab found a high remanent polarisation (Y, La, Sr, Ba, Nd, Sm and Er) favour polar over monoclinic HfO2, at 6.25%, more than those with a low one (Al, Ga, In, Mg, Co and Ni): 42 of 42 pairs go the right way. This met our marks. The order within either group wasn't tested. Which way HfO2's phases move with more Y, Sr, Ba, Mg or Ce, against experiment: 5 of 6 go the right way. This met our marks. The wrong one is Mg's."], "members": [{"member": "n = 0 (Hf32O64)", "r²SCAN+rVV10": -44.2, "r²SCAN": -61.7, "PBEsol": -60.8, "LDA": -49.6, "HSE06": -69.3, "RPA@r²SCAN": -45.1}, {"member": "n = 1 (Hf30YGdO63)", "r²SCAN+rVV10": -30.4, "r²SCAN": -47.2, "PBEsol": -47.0, "LDA": -35.4, "HSE06": -56.0}, {"member": "n = 2 (Hf28Y2Gd2O62)", "r²SCAN": -34.5, "PBEsol": -33.1, "LDA": -21.0, "HSE06": -42.8}]}, {"quantity": "the tetragonal (P4₂/nmc) phase's energy over the polar phase's, in meV per formula unit", "methods_and_checks": ["DFT, from structures that the learned potential PET-MAD proposed. Each semilocal functional has its own relaxations, and any other method is a single point on those of r²SCAN+rVV10. The nearest checks against measurements follow, for r²SCAN+rVV10. The tetragonal phase's energy over the monoclinic's at 0 K, against the heats of that change in hot HfO2 and ZrO2: 28% too high on 2 values (mark 30%); the change is 98% off. This missed our marks. Whether the dopants with which one lab found a high remanent polarisation (Y, La, Sr, Ba, Nd, Sm and Er) favour polar over monoclinic HfO2, at 6.25%, more than those with a low one (Al, Ga, In, Mg, Co and Ni): 42 of 42 pairs go the right way. This met our marks. The order within either group wasn't tested. Which way HfO2's phases move with more Y, Sr, Ba, Mg or Ce, against experiment: 5 of 6 go the right way. This met our marks. The wrong one is Mg's."], "members": [{"member": "n = 0 (Hf32O64)", "r²SCAN+rVV10": 81.3, "r²SCAN": 82.7, "PBEsol": 75.3, "LDA": 68.3, "HSE06": 77.2, "RPA@r²SCAN": 74.4}, {"member": "n = 1 (Hf30YGdO63)", "note": "Its own record lists a doubt. Of the Hf and Zr that could have eight bonds in the tetragonal cell, fewer keep them in r²SCAN (57%) than in r²SCAN+rVV10 (99%). So that cell has distorted there, and part of the difference between the functionals is one of structure.", "r²SCAN+rVV10": 41.5, "PBEsol": 37.7, "LDA": 26.1, "HSE06": 39.2}, {"member": "n = 2 (Hf28Y2Gd2O62)", "note": "Its own record lists a doubt. The cell that is listed as tetragonal is so only on average. It has distorted with the cell's own period, and only 62% of the Hf and Zr that could have eight bonds keep them. An undistorted tetragonal phase would lie higher.", "r²SCAN": -9.2, "PBEsol": -14.4, "LDA": -26.6, "HSE06": -13.5}]}, {"quantity": "the polar phase's gap, in eV", "methods_and_checks": ["DFT, from structures that the learned potential PET-MAD proposed. Each semilocal functional has its own relaxations, and any other method is a single point on those of r²SCAN+rVV10. The gap counts a defect's level. The nearest checks against measurements follow. The HSE06 gap, against a film of Hf0.5Zr0.5O2: 6% too high on 1 value (mark 10%). This met our marks."], "members": [{"member": "n = 0 (Hf32O64)", "r²SCAN+rVV10": 4.98, "r²SCAN": 4.98, "PBEsol": 4.38, "LDA": 4.37, "HSE06": 6.14, "G₀W₀@r²SCAN": 6.47}, {"member": "n = 1 (Hf30YGdO63)", "r²SCAN+rVV10": 3.8, "r²SCAN": 3.88, "PBEsol": 3.39, "LDA": 3.35, "HSE06": 4.91}, {"member": "n = 2 (Hf28Y2Gd2O62)", "r²SCAN+rVV10": 4.2, "r²SCAN": 4.26, "PBEsol": 3.77, "LDA": 3.76, "HSE06": 5.34}], "agreement": {"margin": 0.03, "all methods": {"on_each_member's_sign": {"agree": 3, "disagree": 0}, "on_each_pair's_order": {"agree": 3, "disagree": 0}}, "r²SCAN against r²SCAN+rVV10": {"on_each_member's_sign": {"agree": 3, "disagree": 0}, "on_each_pair's_order": {"agree": 3, "disagree": 0}, "mean_difference": 0.0467, "mean_absolute_difference_as_percent_of_the_mean_size": 1.1, "mean_absolute_difference_in_changes_between_members_as_percent_of_their_mean_size": 6.8}, "PBEsol against r²SCAN+rVV10": {"on_each_member's_sign": {"agree": 3, "disagree": 0}, "on_each_pair's_order": {"agree": 3, "disagree": 0}, "mean_difference": -0.48, "mean_absolute_difference_as_percent_of_the_mean_size": 11.1, "mean_absolute_difference_in_changes_between_members_as_percent_of_their_mean_size": 16.1}, "LDA against r²SCAN+rVV10": {"on_each_member's_sign": {"agree": 3, "disagree": 0}, "on_each_pair's_order": {"agree": 3, "disagree": 0}, "mean_difference": -0.5, "mean_absolute_difference_as_percent_of_the_mean_size": 11.6, "mean_absolute_difference_in_changes_between_members_as_percent_of_their_mean_size": 14.4}, "HSE06 against r²SCAN+rVV10": {"on_each_member's_sign": {"agree": 3, "disagree": 0}, "on_each_pair's_order": {"agree": 3, "disagree": 0}, "mean_difference": 1.14, "mean_absolute_difference_as_percent_of_the_mean_size": 26.3, "mean_absolute_difference_in_changes_between_members_as_percent_of_their_mean_size": 4.2}}}, {"quantity": "the barrier to uniform reversal by the tetragonal structure, in meV per formula unit", "methods_and_checks": ["DFT, from structures that the learned potential PET-MAD proposed. Each semilocal functional has its own relaxations, and any other method is a single point on those of r²SCAN+rVV10. A barrier is its top over the starting state, so it leaves out the larger climb from any lower structure on the way. Barriers have no measured values. The nearest checks against measurements follow, for r²SCAN+rVV10. The steepest slope of a uniform reversal's energy against its polarisation, on the route where it's least, against the coercive fields along c of (111) HfO2 films with Ce, Y or Zr: 7.7 times as large on 5 values (mark 50%). This missed our marks. Films switch by nuclei and moving walls."], "members": [{"member": "n = 0 (Hf32O64)", "r²SCAN+rVV10": 85.6, "r²SCAN": 84.6, "PBEsol": 79.8, "LDA": 78.9, "HSE06": 80.2, "RPA@r²SCAN": 83.9}, {"member": "n = 1 (Hf30YGdO63)", "r²SCAN+rVV10": 69.5, "r²SCAN": 68.3, "PBEsol": 64.1, "LDA": 62.1, "HSE06": 63.6}, {"member": "n = 2 (Hf28Y2Gd2O62)", "note": "Its own record lists a doubt. In LDA, the reversed state of the route by the tetragonal structure relaxed to a structure nearer to the tetragonal phase.", "r²SCAN+rVV10": 42.3, "r²SCAN": 44.8, "PBEsol": 38.7, "HSE06": 39.8}], "agreement": {"margin": 2.0, "all methods": {"on_each_member's_sign": {"agree": 3, "disagree": 0}, "on_each_pair's_order": {"agree": 3, "disagree": 0}}, "r²SCAN against r²SCAN+rVV10": {"on_each_member's_sign": {"agree": 3, "disagree": 0}, "on_each_pair's_order": {"agree": 3, "disagree": 0}, "mean_difference": 0.1, "mean_absolute_difference_as_percent_of_the_mean_size": 2.4, "mean_absolute_difference_in_changes_between_members_as_percent_of_their_mean_size": 8.5}, "PBEsol against r²SCAN+rVV10": {"on_each_member's_sign": {"agree": 3, "disagree": 0}, "on_each_pair's_order": {"agree": 3, "disagree": 0}, "mean_difference": -4.93, "mean_absolute_difference_as_percent_of_the_mean_size": 7.5, "mean_absolute_difference_in_changes_between_members_as_percent_of_their_mean_size": 5.1}, "HSE06 against r²SCAN+rVV10": {"on_each_member's_sign": {"agree": 3, "disagree": 0}, "on_each_pair's_order": {"agree": 3, "disagree": 0}, "mean_difference": -4.6, "mean_absolute_difference_as_percent_of_the_mean_size": 7.0, "mean_absolute_difference_in_changes_between_members_as_percent_of_their_mean_size": 7.9}, "LDA against r²SCAN+rVV10": {"on_each_member's_sign": {"agree": 2, "disagree": 0}, "on_each_pair's_order": {"agree": 1, "disagree": 0}, "mean_difference": -7.05, "mean_absolute_difference_as_percent_of_the_mean_size": 9.1, "mean_absolute_difference_in_changes_between_members_as_percent_of_their_mean_size": 4.3}}}, {"quantity": "the barrier to uniform reversal across the cation planes, in meV per formula unit", "methods_and_checks": ["DFT, from structures that the learned potential PET-MAD proposed. Each semilocal functional has its own relaxations, and any other method is a single point on those of r²SCAN+rVV10. A barrier is its top over the starting state, so it leaves out the larger climb from any lower structure on the way. Barriers have no measured values. The nearest checks against measurements follow, for r²SCAN+rVV10. The steepest slope of a uniform reversal's energy against its polarisation, on the route where it's least, against the coercive fields along c of (111) HfO2 films with Ce, Y or Zr: 7.7 times as large on 5 values (mark 50%). This missed our marks. Films switch by nuclei and moving walls."], "members": [{"member": "n = 0 (Hf32O64)", "r²SCAN+rVV10": 167.7, "r²SCAN": 182.0, "PBEsol": 170.5, "LDA": 166.2, "HSE06": 200.1, "RPA@r²SCAN": 180.2}, {"member": "n = 1 (Hf30YGdO63)", "r²SCAN+rVV10": 161.6, "r²SCAN": 173.2, "PBEsol": 162.2, "LDA": 159.8, "HSE06": 189.6}, {"member": "n = 2 (Hf28Y2Gd2O62)", "r²SCAN+rVV10": 181.4, "r²SCAN": 190.1, "PBEsol": 176.8, "LDA": 177.1, "HSE06": 204.7}], "agreement": {"margin": 2.0, "all methods": {"on_each_member's_sign": {"agree": 3, "disagree": 0}, "on_each_pair's_order": {"agree": 3, "disagree": 0}}, "r²SCAN against r²SCAN+rVV10": {"on_each_member's_sign": {"agree": 3, "disagree": 0}, "on_each_pair's_order": {"agree": 3, "disagree": 0}, "mean_difference": 11.5, "mean_absolute_difference_as_percent_of_the_mean_size": 6.8, "mean_absolute_difference_in_changes_between_members_as_percent_of_their_mean_size": 28.3}, "PBEsol against r²SCAN+rVV10": {"on_each_member's_sign": {"agree": 3, "disagree": 0}, "on_each_pair's_order": {"agree": 3, "disagree": 0}, "mean_difference": -0.4, "mean_absolute_difference_as_percent_of_the_mean_size": 1.6, "mean_absolute_difference_in_changes_between_members_as_percent_of_their_mean_size": 37.4}, "LDA against r²SCAN+rVV10": {"on_each_member's_sign": {"agree": 3, "disagree": 0}, "on_each_pair's_order": {"agree": 3, "disagree": 0}, "mean_difference": -2.53, "mean_absolute_difference_as_percent_of_the_mean_size": 1.5, "mean_absolute_difference_in_changes_between_members_as_percent_of_their_mean_size": 14.1}, "HSE06 against r²SCAN+rVV10": {"on_each_member's_sign": {"agree": 3, "disagree": 0}, "on_each_pair's_order": {"agree": 3, "disagree": 0}, "mean_difference": 27.9, "mean_absolute_difference_as_percent_of_the_mean_size": 16.4, "mean_absolute_difference_in_changes_between_members_as_percent_of_their_mean_size": 46.0}}}, {"quantity": "the barrier on the lowest free path found, in meV per formula unit", "methods_and_checks": ["DFT, from structures that the learned potential PET-MAD proposed. Each semilocal functional has its own relaxations, and any other method is a single point on those of r²SCAN+rVV10. A barrier is its top over the starting state, so it leaves out the larger climb from any lower structure on the way. On a free path the rows of atoms needn't reverse in step, so its barrier depends on the cell's size. The main method is r²SCAN+rVV10. The other methods have only the saddle that is highest in the main one. Barriers have no measured values. The nearest checks against measurements follow, for r²SCAN+rVV10. The steepest slope of a uniform reversal's energy against its polarisation, on the route where it's least, against the coercive fields along c of (111) HfO2 films with Ce, Y or Zr: 7.7 times as large on 5 values (mark 50%). This missed our marks. Films switch by nuclei and moving walls."], "members": [{"member": "n = 0 (Hf32O64)", "r²SCAN+rVV10": 60.9, "r²SCAN": 65.4, "PBEsol": 60.0, "LDA": 59.7}, {"member": "n = 1 (Hf30YGdO63)", "r²SCAN": 56.2, "PBEsol": 50.8, "LDA": 49.8}, {"member": "n = 2 (Hf28Y2Gd2O62)", "note": "Its own record lists a doubt. In LDA no saddle was found near the free path's top, so it has no value there.", "r²SCAN+rVV10": 37.5, "r²SCAN": 38.1, "PBEsol": 34.5, "HSE06": 34.6}]}, {"quantity": "the polarisation that reverses by the tetragonal structure, in μC/cm²", "methods_and_checks": ["DFT, from structures that the learned potential PET-MAD proposed. Each semilocal functional has its own relaxations, and any other method is a single point on those of r²SCAN+rVV10. The nearest checks against measurements follow, for r²SCAN+rVV10. The polarisation by the tetragonal route, against spontaneous ones inferred from Y-doped HfO2 films: 12% off on 3 values (mark 20%). This met our marks. That polarisation, against √3 times the remanent one of (111) HfO2 films with Ce, Y or Zr: 2.1 times as large on 5 values (mark 20%); the changes are 46% off; 2 of 2 go the right way. This missed our marks. A remanent value counts only the part of a film that is polar and switches."], "members": [{"member": "n = 0 (Hf32O64)", "r²SCAN+rVV10": 53.9, "r²SCAN": 52.2, "PBEsol": 54.4, "LDA": 56.9}, {"member": "n = 1 (Hf30YGdO63)", "r²SCAN+rVV10": 49.1, "r²SCAN": 47.4, "PBEsol": 49.5, "LDA": 51.6}, {"member": "n = 2 (Hf28Y2Gd2O62)", "note": "Its own record lists a doubt. In LDA, the reversed state of the route by the tetragonal structure relaxed to a structure nearer to the tetragonal phase.", "r²SCAN+rVV10": 37.8, "r²SCAN": 36.9, "PBEsol": 38.2}], "agreement": {"margin": 0.3, "all methods": {"on_each_member's_sign": {"agree": 3, "disagree": 0}, "on_each_pair's_order": {"agree": 3, "disagree": 0}}, "r²SCAN against r²SCAN+rVV10": {"on_each_member's_sign": {"agree": 3, "disagree": 0}, "on_each_pair's_order": {"agree": 3, "disagree": 0}, "mean_difference": -1.43, "mean_absolute_difference_as_percent_of_the_mean_size": 3.1, "mean_absolute_difference_in_changes_between_members_as_percent_of_their_mean_size": 5.0}, "PBEsol against r²SCAN+rVV10": {"on_each_member's_sign": {"agree": 3, "disagree": 0}, "on_each_pair's_order": {"agree": 3, "disagree": 0}, "mean_difference": 0.433, "mean_absolute_difference_as_percent_of_the_mean_size": 0.9, "mean_absolute_difference_in_changes_between_members_as_percent_of_their_mean_size": 0.6}, "LDA against r²SCAN+rVV10": {"on_each_member's_sign": {"agree": 2, "disagree": 0}, "on_each_pair's_order": {"agree": 1, "disagree": 0}, "mean_difference": 2.75, "mean_absolute_difference_as_percent_of_the_mean_size": 5.3, "mean_absolute_difference_in_changes_between_members_as_percent_of_their_mean_size": 10.4}}}, {"quantity": "the polarisation that reverses across the cation planes, in μC/cm²", "methods_and_checks": ["DFT, from structures that the learned potential PET-MAD proposed. Each semilocal functional has its own relaxations, and any other method is a single point on those of r²SCAN+rVV10. The nearest checks against measurements follow, for r²SCAN+rVV10. The polarisation by the tetragonal route, against spontaneous ones inferred from Y-doped HfO2 films: 12% off on 3 values (mark 20%). This met our marks. That polarisation, against √3 times the remanent one of (111) HfO2 films with Ce, Y or Zr: 2.1 times as large on 5 values (mark 20%); the changes are 46% off; 2 of 2 go the right way. This missed our marks. A remanent value counts only the part of a film that is polar and switches."], "members": [{"member": "n = 0 (Hf32O64)", "r²SCAN+rVV10": 68.2, "r²SCAN": 69.3, "PBEsol": 67.7, "LDA": 67.4}, {"member": "n = 1 (Hf30YGdO63)", "r²SCAN+rVV10": 67.0, "r²SCAN": 68.3, "PBEsol": 67.0, "LDA": 66.8}, {"member": "n = 2 (Hf28Y2Gd2O62)", "r²SCAN+rVV10": 69.5, "r²SCAN": 70.1, "PBEsol": 69.5, "LDA": 70.3}], "agreement": {"margin": 0.3, "all methods": {"on_each_member's_sign": {"agree": 3, "disagree": 0}, "on_each_pair's_order": {"agree": 3, "disagree": 0}}, "r²SCAN against r²SCAN+rVV10": {"on_each_member's_sign": {"agree": 3, "disagree": 0}, "on_each_pair's_order": {"agree": 3, "disagree": 0}, "mean_difference": 1.0, "mean_absolute_difference_as_percent_of_the_mean_size": 1.5, "mean_absolute_difference_in_changes_between_members_as_percent_of_their_mean_size": 28.0}, "PBEsol against r²SCAN+rVV10": {"on_each_member's_sign": {"agree": 3, "disagree": 0}, "on_each_pair's_order": {"agree": 3, "disagree": 0}, "mean_difference": -0.167, "mean_absolute_difference_as_percent_of_the_mean_size": 0.2, "mean_absolute_difference_in_changes_between_members_as_percent_of_their_mean_size": 20.0}, "LDA against r²SCAN+rVV10": {"on_each_member's_sign": {"agree": 3, "disagree": 0}, "on_each_pair's_order": {"agree": 3, "disagree": 0}, "mean_difference": -0.0667, "mean_absolute_difference_as_percent_of_the_mean_size": 0.9, "mean_absolute_difference_in_changes_between_members_as_percent_of_their_mean_size": 64.0}}}]}